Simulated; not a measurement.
{"formula": "YMg3", "space_group": "Fm-3m", "property": "orbital make-up of the electronic states", "method": {"name": "r²SCAN, with Löwdin's projections of the states", "program": "our DFT code", "known_error": "In our tests on 61 crystals, our DFT code and VASP agreed within 0.05 eV on a centre and 1 point on a share nine times in ten, but another choice of orbitals often changes a share by 10 to 60% of itself, and typically moves a centre by 0.1 eV, or by 0.3 for an early metal's d and 0.7 for a metal's p."}, "notes": ["Our DFT code projects the states on free atoms' orbitals, made orthogonal by Löwdin's method, and our own script averages over energy, so counts and shares are approximate.", "A shell's centre is the mean energy of the middle 80% of its filled states, over all its element's atoms, and its marks are the means around their 10% and 90% points. Its count includes its share of the bonds, so a formally empty shell has one too.", "Energies are from the Fermi level, and states are counted down to −17 eV. A shell may have gaps between its marks, so its centre is a mean and needn't be a level. Weight in a distant band can pull a mark far out, and the centre too.", "Densities of states are of both spins, and are converged to about 5%, except beside narrow peaks and in dips. Those at the Fermi level are averaged over about 0.1 eV, so beside a steep edge they take in its tail.", "The d shell of Y is wide enough to take in part of the neighbours' states, so its weight in the filled states and at the Fermi level can be too high."], "caution": "Some of these results are doubtful; see the notes after them.", "values": {"filled_shells": {"Y 4d": {"electrons_per_atom": 3.1, "centre_eV": -1.41, "lower_mark_eV": -3.2, "upper_mark_eV": -0.4}}, "states_at_the_fermi_level_per_eV_per_atom": 0.45, "mean_states_per_eV_per_atom_in_ranges_from_the_fermi_level": {"−1.5 to 0 eV": 0.57, "−0.3 to 0 eV": 0.38, "0 to 0.3 eV": 0.54, "0 to 1.5 eV": 0.57}, "shares_at_the_fermi_level_percent": {"Y 4d": 59, "the rest": 41}, "states_at_the_fermi_level_per_eV_per_atom_of_its_element": {"Y 4d": 1.04}}, "structure": {"cell": {"a": 7.313}, "sites": [["Y", "4a", 0, 0, 0], ["Mg", "4b", 0.5, 0.5, 0.5], ["Mg", "8c", 0.25, 0.25, 0.25]], "relaxed_in": "r²SCAN", "starting_structure": "a calculated one from the Open Quantum Materials Database"}, "ground_state": {"method": "r²SCAN", "program": "our DFT code", "energy_above_hull_meV_per_atom": 0, "magnetic_order": "none"}, "notes_on_the_results": {"notes": ["Within 1.5 eV of the Fermi level the density of states, per eV and atom and averaged over about 0.1 eV, is highest (1.08) at −0.90 eV. It stays above half of that from −1.23 to −0.58 eV. Within 1.5 eV of the Fermi level it is lowest (0.26) at +0.50 eV.", "The rest of the states lies in shells that aren't named, such as most elements' outer s, or in no orbital, as between the atoms. At the Fermi level it is so large that the named shells are a poor description. Most metals' empty p shells aren't projected on, so their neighbours' counts and shares take in part of that weight.", "The remaining notes are on the crystal's structure and ground state.", "Learned potentials relaxed some other structures of this formula and put them higher, and DFT didn't calculate them, so one may still be lower."]}, "run_times": {"this_property": ["Our DFT code, r²SCAN single point with density of states (4 atoms, 9×9×9 k-mesh, 16×16×16 k-mesh for the density of states): 8 s on 4 vCPUs (AMD EPYC)."]}}